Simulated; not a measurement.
{"property": "formation energy and charge levels of a defect in a 2D semiconductor or insulator", "host": "monolayer MoS₂ (2H)", "formula": "MoS2", "defect": "Ta on a site of Mo beside an adatom of H", "symbol": "Ta_Mo–H_ad", "series": ["Atoms on a site of Mo, beside an adatom of H, in monolayer MoS₂, with what is put in changing", "Monolayers with Ta on the site of a cation beside H as an adatom, with the host changing"], "method": "Plane-wave PAW DFT in our DFT code, on a free-standing monolayer that repeats only in its plane, with no symmetry and no vibrations. r²SCAN+rVV10 made 114 rough relaxations in a cell of 48 sites at one k-point, from different sites, remade bonds, random moves and net spins, and from the lowest neutral shapes among 120 relaxations in the learned potential PET-MAD and in another. r²SCAN+rVV10 relaxed the lowest few at each charge in the main cell of 108 sites at Γ, and HSE06, which has no dispersion here, relaxed the lowest few of those, and each charge's shape at the next. r²SCAN+rVV10 also tried HSE06's lowest. rev-vdW-DF2 relaxed only r²SCAN+rVV10's lowest, or failing that HSE06's. Each of these three functionals has its own lattice, which is held. Forces were brought under 0.025 eV/Å. The charges from −2 to +2 were tried. The screened hybrid is a single point on HSE06's structure. It is r²SCAN with a share of exact exchange that follows the sheet's calculated screening, from 6% at short range to 100% at long range. Spin–orbit coupling is only in the values that name it, which are single points with any moment along the normal. Each listed charge's lowest state in the main cell was tested by our DFT code's search for lower electronic states. A charged cell is corrected to a lone defect by our own form of the dielectric-slab correction (after Komsa and others, Phys. Rev. X 4, 031044), with r²SCAN+rVV10's static polarisabilities and the far atoms' potentials.", "lab_check_and_known_error": "This kind missed its lab check for levels, sites and ionisation energies, and passed it for the type of doping. The levels were measured by tunnelling in Mo and W dichalcogenides on substrates, while these sheets are free, and are themselves uncertain by 0.1 to 0.35 eV. With spin–orbit shifts added, HSE06's one-electron levels missed 21 measured depths by 0.30 eV on average (14% of the gap, against a mark of 10%), mostly by being shallower, and ordered 87% of clearly different pairs rightly. Its charge transition levels missed 12 by 0.29 eV (15%), the screened hybrid's by 0.27 (14%), and both ordered only 55% rightly. HSE06 had the measured type of doping in 24 of 26 cases, and the site, shape or spin in 10 of 14, some of them measured on thicker crystals, and two hosts' ionisation energies missed by 3% on average. Before doubtful measurements were set aside those were 25 of 29, 10 of 15 and, for three hosts, 6%. No formation energy was checked against a measurement. In r²SCAN+rVV10, and mostly in Mo and W dichalcogenides, a cell about twice as large moved formation energies and levels by 0.02 eV on average (under 1% of the mean energy or gap), though a shallow carrier's can move by 0.2. In that functional VASP repeated 49 formation energies to 0.02 eV on average (0.7% of their mean size), and 99 levels to under 0.01 eV (0.3% of the gap). In 59 cases from across this kind, a search with three times the starts found an HSE06 state that was over 0.1 eV lower (4% of a typical gap) at 10 of 195 charges, by up to 0.85 eV, though at none in a Mo or W dichalcogenide.", "definitions": "A defect counts as named while its guests stay near their sites and no other atom leaves its own by most of a bond. Other defects of the same atoms, such as swaps, weren't searched in full. Charge transition levels are thermodynamic, between the lowest shapes and spins found at each charge, and include the weakly screened energy of charging a sheet in vacuum. Of the band gaps, only the screened hybrid's and G₀W₀'s have that energy too, so a level just beyond another method's edge (a negative depth) can be inside a free sheet's gap. The screened hybrid's depths can be a few tenths of an eV too large, as its gap is mostly wider than G₀W₀'s and lacks spin–orbit coupling. A substrate or a dielectric would narrow the gap, and make donors and acceptors shallower. A carrier spreads over the cell if its mean weight on the outer half of the atoms is over 60% of that on all. A charge that is only such a carrier isn't counted, and a method that doesn't hold a charge has no value for its levels. A defect that is positive at mid-gap acts as a donor, and one that is negative as an acceptor, while a neutral one may still be a deep trap. There two charges are given where a level lies within 0.1 eV, and a neutral defect's spread carrier counts as given up. The screening length is 2π times the in-plane polarisability. One-electron levels are Kohn–Sham eigenvalues above that method's valence band, aligned by the far atoms with no charge correction. They're among the ten bands on either side of the last filled one, less those that spread over the cell. Without spin or spin–orbit coupling each holds two electrons. HSE06's solid reservoirs have r²SCAN+rVV10's cells, which are scaled to its own minimum unless they hold layers, chains or molecules. In a limit that is rich in one of the host's elements, the monolayer sets the other's, and no further compound is considered. A method in which the monolayer is unstable against its elements has no such limits. Heights count from the bent sheet, and nearest atoms are in Å from the defect's middle, with z along the normal. Moments are Hirshfeld's. A small v is a vacancy.", "notes": ["In HSE06 and r²SCAN+rVV10 neutral Ta_Mo–H_ad is metastable, since the same atoms are lower as another defect, which is described at the end. No barrier between them was calculated, and no other neutral value is of that form.", "Ta_Mo–H_ad(+1) is counted, in r²SCAN+rVV10 and the runs that start from it, with another shape. There: One Ta lies on a site of Mo, with 6 S at 2.42 (×2), 2.44 (×3) and 2.47 Å and 6 Mo at 3.19 (×2), 3.21 (×3) and 3.23 Å. One H lies 0.36 Å beyond the sheet's outer plane of atoms, with 1 S at 1.43 Å and 1 Mo at 1.98 Å. The Ta and the H are 3.39 Å apart.", "At the charge +2, HSE06 didn't hold a further hole at the defect.", "In HSE06 the level to the charge -2 lies well inside the conduction band, and isn't listed.", "In the screened hybrid the charge +1 is stable over less than 0.15 eV, which is within the method's error."], "host_values": {"lattice_constants_Å": {"HSE06": [3.15], "r²SCAN+rVV10": [3.172], "rev-vdW-DF2": [3.17]}, "bonds_in_HSE06_Å": {"Mo–S": [2.39]}, "band_gap_eV": {"HSE06": 2.22, "screened hybrid": 2.75, "r²SCAN+rVV10": 1.77, "rev-vdW-DF2": 1.73, "r²SCAN+rVV10 with spin–orbit coupling": 1.73, "G₀W₀ from r²SCAN, on HSE06's structure": 2.49}, "valence_band_from_the_vacuum_eV": {"HSE06": -6.38, "screened hybrid": -6.66, "r²SCAN+rVV10": -6.16, "rev-vdW-DF2": -6.16, "r²SCAN+rVV10 with spin–orbit coupling": -6.12}, "static_screening_length_in_r²SCAN+rVV10_Å": 42.2, "formation_energy_eV_per_formula_unit": {"HSE06": -2.92, "r²SCAN+rVV10": -2.78, "rev-vdW-DF2": -2.68}}, "formation_energy_when_neutral_eV": {"caution": "Some of these results are doubtful; see the notes after them.", "from bcc Ta, H₂ gas and bcc Mo": {"HSE06": -0.32, "r²SCAN+rVV10": -0.23, "rev-vdW-DF2": -0.02}, "on the two limits": "They are lower bounds, since a guest's own compounds with the host's elements may form first, which can raise them by several eV.", "Mo-rich, with Ta from bcc Ta and H from H₂ gas": {"HSE06": -0.32, "r²SCAN+rVV10": -0.23, "rev-vdW-DF2": -0.02}, "S-rich, with Ta from bcc Ta and H from H₂ gas": {"HSE06": -3.24, "r²SCAN+rVV10": -3.0, "rev-vdW-DF2": -2.7}, "notes_on_the_results": {"caution": ["At the charge 0 the same atoms were 0.1 eV lower as another defect, in HSE06, which isn't counted."]}}, "energy_to_part_it_into_its_two_neutral_defects_eV": {"HSE06": 1.6, "r²SCAN+rVV10": 1.45, "rev-vdW-DF2": 1.46}, "charge_with_the_Fermi_level_at_mid_gap": {"HSE06": "0", "screened hybrid": "0", "r²SCAN+rVV10": "0", "rev-vdW-DF2": "0"}, "charges_stable_within_the_gap": {"HSE06": [0], "screened hybrid": [1, 0, -1]}, "charge_transition_levels": [{"transition": "(+1/0)", "caution": "Some of these results are doubtful; see the notes after them.", "from_the_vacuum_eV": {"HSE06": -6.59, "screened hybrid": -6.56, "r²SCAN+rVV10": -6.81}, "above_the_valence_band_eV": {"HSE06": -0.21, "screened hybrid": 0.1, "r²SCAN+rVV10": -0.65}, "below_the_conduction_band_eV": {"HSE06": 2.43, "screened hybrid": 2.65, "r²SCAN+rVV10": 2.42}, "notes_on_the_results": {"caution": ["At the charge +1, r²SCAN+rVV10 has another shape or spin than HSE06, and rev-vdW-DF2 starts from that. At the charge +1 the carrier is lower when spread over the cell in r²SCAN+rVV10, where a higher state that holds it is counted. At the charge +1 the same atoms were 0.2 eV lower as another defect, in r²SCAN+rVV10's rough search, which isn't counted. At the charge 0 the same atoms were 0.1 eV lower as another defect, in HSE06, which isn't counted."]}}, {"transition": "(0/-1)", "caution": "Some of these results are doubtful; see the notes after them.", "from_the_vacuum_eV": {"HSE06": -4.13, "screened hybrid": -4.19, "r²SCAN+rVV10": -4.2, "rev-vdW-DF2": -4.22, "r²SCAN+rVV10 with spin–orbit coupling": -4.2}, "above_the_valence_band_eV": {"HSE06": 2.24, "screened hybrid": 2.47, "r²SCAN+rVV10": 1.96, "rev-vdW-DF2": 1.94, "r²SCAN+rVV10 with spin–orbit coupling": 1.93}, "below_the_conduction_band_eV": {"HSE06": -0.02, "screened hybrid": 0.28, "r²SCAN+rVV10": -0.2, "rev-vdW-DF2": -0.21, "r²SCAN+rVV10 with spin–orbit coupling": -0.2}, "notes_on_the_results": {"caution": ["At the charge 0 the same atoms were 0.1 eV lower as another defect, in HSE06, which isn't counted."]}}], "agreement_of_the_methods": "HSE06, r²SCAN+rVV10 and rev-vdW-DF2 agree on the sign of the formation energy from the elements, and span 0.30 eV, or 94% of the largest. HSE06, screened hybrid, r²SCAN+rVV10 and rev-vdW-DF2 agree on its charge at mid-gap. From the vacuum, the 3 functionals' (+1/0) levels span 0.25 eV, or 11% of HSE06's gap. From the vacuum, the 4 functionals' (0/-1) levels span 0.09 eV, or 4% of HSE06's gap.", "states": [{"charge": 1, "method": "HSE06", "net_spin_μB": 1, "structure": "One Ta lies 0.10 Å sideways from a site of Mo, with 6 S at 2.41 (×2), 2.44 (×3) and 2.45 Å and 6 Mo at 3.09, 3.12, 3.14, 3.24, 3.28 and 3.34 Å. One H lies 1.26 Å beyond the sheet's outer plane of atoms, in line with a site of S along the normal, with 1 S at 1.35 Å. The Ta and the H are 3.47 Å apart.", "largest_moments_μB": ["Mo 0.23", "Mo 0.20", "Ta 0.08"], "Bader_charges_e": ["Ta +1.87", "H +0.10"], "one_electron_levels_in_the_gap_eV": {"HSE06": ["0.31: down, empty, 59% on Mo, 32% on S, 8% on Ta"]}, "charge_correction_eV": 0.8, "nearest_atoms": ["Ta 0.89 0.48 0.00", "H -0.89 -0.48 2.82", "S -0.81 -0.46 1.47", "S -0.81 -0.45 -1.48", "S 2.43 -0.47 -1.58", "S 2.44 -0.47 1.59", "S 0.80 2.35 -1.56", "S 0.80 2.35 1.56", "Mo 3.98 0.48 0.01", "Mo 2.39 3.22 0.00", "Mo 2.38 -2.28 0.01", "Mo -0.79 3.26 0.00", "Mo -0.78 -2.33 0.02", "Mo -2.45 0.48 0.02", "S -3.98 -0.45 1.58", "S -2.37 -3.21 1.57", "S -2.36 2.32 1.55", "S 0.82 -3.20 1.56"]}, {"charge": 0, "method": "HSE06", "net_spin_μB": 0, "structure": "One Ta lies 0.07 Å sideways from a site of Mo, with 6 S at 2.42 (×5) and 2.44 Å and 6 Mo at 3.12 (×2), 3.18 (×2) and 3.27 (×2) Å. One H lies 1.26 Å beyond the sheet's outer plane of atoms, in line with a site of S along the normal, with 1 S at 1.35 Å. The Ta and the H are 3.48 Å apart.", "Bader_charges_e": ["Ta +1.85", "H +0.09"], "one_electron_levels_in_the_gap_eV": {"HSE06": [], "r²SCAN+rVV10 with spin–orbit coupling": []}, "nearest_atoms": ["Ta 0.88 0.51 0.00", "H -0.88 -0.51 2.82", "S -0.78 -0.45 1.48", "S -0.78 -0.45 -1.50", "S 0.83 2.35 -1.57", "S 2.45 -0.45 -1.57", "S 0.83 2.36 1.58", "S 2.46 -0.45 1.58", "Mo 2.42 3.23 0.00", "Mo 4.01 0.48 0.00", "Mo -0.77 3.23 0.01", "Mo 2.41 -2.28 0.01", "Mo -2.39 0.50 0.02", "Mo -0.76 -2.32 0.02", "S -2.35 -3.19 1.57", "S -3.94 -0.44 1.57", "S 0.84 -3.19 1.56", "S -2.34 2.33 1.56"], "next_states_found": [{"higher_by_eV": {"HSE06": 0.22}, "net_spin_μB": 0, "structure": "One Ta lies on a site of Mo, with 1 H at 2.02 Å, 6 S at 2.42 (×3), 2.45 (×2) and 2.63 Å and 6 Mo at 3.18 (×5) and 3.19 Å. One H lies 1.92 Å along the normal and 0.60 Å sideways from a site of Mo, with 1 S at 1.43 Å and 1 Ta at 2.02 Å. The Ta and the H are 2.03 Å apart."}]}, {"charge": -1, "method": "HSE06", "net_spin_μB": 1, "structure": "One Ta lies on a site of Mo, with 6 S at 2.43 Å and 6 Mo at 3.17 Å. One H lies 1.09 Å beyond the sheet's outer plane of atoms, leaning from its nearest atom, with 1 S at 1.38 Å. The Ta and the H are 3.64 Å apart.", "largest_moments_μB": ["Mo 0.68", "S 0.11", "H 0.07"], "Bader_charges_e": ["Ta +1.87", "H +0.02"], "one_electron_levels_in_the_gap_eV": {"HSE06": ["0.09: up, filled, 50% on Mo, 39% on S, 11% on Ta", "0.68: up, filled, 56% on Mo, 36% on S, 8% on H", "0.10: down, filled, 52% on Mo, 38% on S, 10% on Ta", "2.17: down, empty, 57% on Mo, 35% on S, 8% on H"], "r²SCAN+rVV10 with spin–orbit coupling": ["0.11 (×3): filled", "0.79: filled", "1.64: empty"]}, "charge_correction_eV": 0.73, "nearest_atoms": ["Ta 0.00 1.25 0.03", "H 0.00 -1.25 2.68", "S 0.00 -2.27 1.75", "S 1.61 0.30 -1.53", "S -1.61 0.30 -1.53", "S 0.00 3.10 -1.55", "S 0.00 3.12 1.58", "S 1.63 0.35 1.60", "S -1.63 0.35 1.60", "Mo 1.59 -1.49 0.07", "Mo -1.59 -1.49 0.07", "Mo -1.59 4.00 0.01", "Mo 1.59 4.00 0.01", "Mo 3.18 1.25 0.02", "Mo -3.18 1.25 0.02", "S 3.18 -2.42 1.58", "S -3.18 -2.42 1.58"], "next_states_found": [{"higher_by_eV": {"HSE06": 0.02}, "net_spin_μB": 1, "structure": "One Ta lies on a site of Mo, with 6 S at 2.43 (×5) and 2.50 Å and 6 Mo at 3.17 (×4), 3.19 and 3.24 Å. One H lies 1.13 Å beyond the sheet's outer plane of atoms, leaning from its nearest atom, with 1 S at 1.38 Å. The Ta and the H are 3.12 Å apart."}, {"higher_by_eV": {"HSE06": 0.16}, "net_spin_μB": 1, "structure": "One Ta lies 0.05 Å sideways from a site of Mo, with 6 S at 2.41 (×2) and 2.43 (×4) Å and 6 Mo at 3.13 (×2), 3.19 (×2) and 3.30 (×2) Å. One H lies 1.22 Å beyond the sheet's outer plane of atoms, in line with a site of S along the normal, with 1 S at 1.35 Å. The Ta and the H are 3.42 Å apart."}]}], "lowest_neutral_shapes_of_the_search": [{"method": "r²SCAN+rVV10, roughly, in the small cell", "above_the_lowest_eV": 0.0, "net_spin_μB": 0, "structure": "One Ta lies 0.06 Å sideways from a site of Mo, with 6 S at 2.43 (×5) and 2.45 Å and 6 Mo at 3.14 (×2), 3.19 (×2) and 3.29 (×2) Å. One H lies 1.27 Å beyond the sheet's outer plane of atoms, in line with a site of S along the normal, with 1 S at 1.35 Å. The Ta and the H are 3.50 Å apart."}, {"method": "r²SCAN+rVV10, roughly, in the small cell", "above_the_lowest_eV": 0.22, "net_spin_μB": 0, "structure": "One Ta lies on a site of Mo, with 1 H at 2.01 Å, 6 S at 2.43 (×3), 2.46 (×2) and 2.63 Å and 6 Mo at 3.19 (×4) and 3.20 (×2) Å. One H lies 1.91 Å along the normal and 0.60 Å sideways from a site of Mo, with 1 S at 1.43 Å and 1 Ta at 2.01 Å. The Ta and the H are 2.03 Å apart."}, {"method": "r²SCAN+rVV10, roughly, in the small cell", "above_the_lowest_eV": 0.38, "net_spin_μB": 0, "structure": "One Ta lies on a site of Mo, with 6 S at 2.43 (×5) and 2.48 Å and 6 Mo at 3.18 (×3), 3.20 (×2) and 3.24 Å. One H lies 0.34 Å beyond the sheet's outer plane of atoms, with 1 S at 1.43 Å and 1 Mo at 1.98 Å. The Ta and the H are 3.40 Å apart."}], "the_same_neutral_atoms_as_another_defect": {"lower_by_eV": {"HSE06": 0.13, "r²SCAN+rVV10": 0.21}, "method": "HSE06", "net_spin_μB": 0, "structure": "One Ta lies on a site of Mo, with 1 H at 1.92 Å, 6 S at 2.42 (×2) and 2.46 (×4) Å and 6 Mo at 3.15 (×2), 3.18 (×2) and 3.22 (×2) Å. One H lies in the sheet's middle plane, in a hollow, with 2 Mo at 1.82 Å and 1 Ta at 1.92 Å. The Ta and the H are 1.92 Å apart."}, "run_times": ["r²SCAN+rVV10 single point in our DFT code (48 atoms): 16 s on 4 vCPUs (AMD EPYC).", "r²SCAN+rVV10 rough relaxations of the search, up to eight in turn, in our DFT code, 20 runs (49 atoms): 65 to 2,791 s each on 4 vCPUs (AMD EPYC, Intel Xeon).", "relaxations with a learned potential, and not DFT (49 atoms): 7 s on one shared H100.", "relaxations with the learned potential PET-MAD, and not DFT (49 atoms): 164 s on 16 vCPUs (AMD EPYC).", "r²SCAN+rVV10 single point in our DFT code, 6 runs (108 to 109 atoms): 28 to 169 s each on 16 vCPUs (AMD EPYC, Intel Xeon).", "r²SCAN+rVV10 relaxation in our DFT code, 17 runs (109 atoms): 38 to 495 s each on 16 vCPUs (AMD EPYC, Intel Xeon).", "HSE06 single point in our DFT code (108 atoms): 13 s on one H200.", "HSE06 relaxation in our DFT code, 10 runs (109 atoms): 132 to 1,100 s each on 16 vCPUs (AMD EPYC, Intel Xeon).", "r²SCAN+rVV10 search for a lower electronic state in our DFT code, 6 runs (109 atoms): 255 to 612 s each on 16 vCPUs (Intel Xeon).", "HSE06 search for a lower electronic state in our DFT code, 4 runs (109 atoms): 36 to 45 s each on one H200.", "HSE06 relaxation in our DFT code, 2 runs (109 atoms): 22 to 25 s each on one H200.", "HSE06 relaxation in our DFT code (109 atoms): 15 s on one H100.", "screened hybrid single point in our DFT code (108 atoms): 24 s on one H200.", "screened hybrid single point with a search for a lower electronic state in our DFT code, 2 runs (109 atoms): 37 to 110 s each on one H200.", "rev-vdW-DF2 single point in our DFT code (108 atoms): 30 s on 16 vCPUs (AMD EPYC).", "rev-vdW-DF2 relaxation with a search for a lower electronic state in our DFT code, 4 runs (109 atoms): 65 to 331 s each on 16 vCPUs (AMD EPYC, Intel Xeon).", "r²SCAN+rVV10 spin–orbit single point in our DFT code (108 atoms): 11 s on one H200.", "r²SCAN+rVV10 spin–orbit single point with a search for a lower electronic state in our DFT code, 2 runs (109 atoms): 16 to 32 s each on one H200.", "HSE06 search for a lower electronic state in our DFT code, 2 runs (109 atoms): 717 to 1,104 s each on 32 vCPUs (AMD EPYC).", "screened hybrid single point with a search for a lower electronic state in our DFT code, 2 runs (109 atoms): 957 to 2,360 s each on 32 vCPUs (Intel Xeon).", "r²SCAN+rVV10 spin–orbit single point with a search for a lower electronic state in our DFT code, 2 runs (109 atoms): 286 to 398 s each on 32 vCPUs (AMD EPYC, Intel Xeon)."]}